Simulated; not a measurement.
{"formula": "NH4Fe(HCO2)Cl2", "space_group": "C2/c", "property": "orbital make-up of the electronic states", "method": {"name": "r²SCAN+U+rVV10 (U = 2.5 eV on Fe), with Löwdin's projections of the states", "program": "our DFT code", "known_error": "In our tests on eleven compounds of Cr to Ni, VASP's U, which acts on other orbitals than our DFT code's, gave the d states 1 to 9 points more of the valence edge, in one made the lowest empty state another band's, and moved the d states' centre up by up to 0.4 eV and the anion's p down by up to 0.6 in the five where those were compared, while another choice of orbitals often changes a share by 10 to 60% of itself."}, "notes": ["Our DFT code projects the states on free atoms' orbitals, made orthogonal by Löwdin's method, and our own script averages over energy, so counts and shares are approximate.", "A shell's centre is the mean energy of the middle 80% of its filled states, over all its element's atoms, and its marks are the means around their 10% and 90% points. Its count includes its share of the bonds, so a formally empty shell has one too.", "Energies are from the valence-band top, and states are counted down to −12 eV. A shell may have gaps between its marks, so its centre is a mean and needn't be a level. Weight in a distant band can pull a mark far out, and the centre too.", "The U lowers the filled states of the shell that it acts on and raises the empty ones, so these figures depend on its size.", "The shares of the highest filled and the lowest empty state are means over any states that are degenerate with them. Those within 0.3 eV can differ, since a flatter band nearby can outweigh that state.", "The rest of the states lies in shells that aren't named, such as most elements' outer s, or in no orbital, as between the atoms. Most metals' empty p shells aren't projected on, so their neighbours' counts and shares take in part of that weight.", "The remaining notes are on the crystal's structure and ground state.", "In our tests on oxides, the gap in r²SCAN with a U missed measured ones by 0.5 eV on average, and was about as often too wide as too narrow.", "r²SCAN+U+rVV10 can choose the wrong magnetic order, or give one to a crystal that really has none."], "caution": "Some of these results are doubtful; see the notes after them.", "values": {"filled_shells": {"N 2p": {"electrons_per_atom": 4.2, "centre_eV": -8.49, "lower_mark_eV": -9.0, "upper_mark_eV": -6.7}, "H 1s": {"electrons_per_atom": 0.5, "centre_eV": -8.26, "lower_mark_eV": -9.9, "upper_mark_eV": -4.0}, "Fe 3d": {"electrons_per_atom": 6.2, "centre_eV": -3.34, "lower_mark_eV": -5.2, "upper_mark_eV": -0.3}, "C 2p": {"electrons_per_atom": 1.9, "centre_eV": -7.34, "lower_mark_eV": -10.2, "upper_mark_eV": -5.3}, "O 2p": {"electrons_per_atom": 4.8, "centre_eV": -4.86, "lower_mark_eV": -9.1, "upper_mark_eV": -2.2}, "Cl 3p": {"electrons_per_atom": 5.7, "centre_eV": -2.63, "lower_mark_eV": -4.3, "upper_mark_eV": -1.5}}, "shares_within_0.3_eV_of_the_valence_band_top_percent": {"Fe 3d": 89, "Cl 3p": 9, "the rest": 1}, "shares_within_0.3_eV_of_the_conduction_band_bottom_percent": {"Fe 3d": 74, "C 2p": 14, "O 2p": 6, "Cl 3p": 2, "the rest": 3}, "shares_of_the_highest_filled_state_percent": {"Fe 3d": 96, "Cl 3p": 3, "the rest": 1}, "shares_of_the_lowest_empty_state_percent": {"Fe 3d": 65, "C 2p": 22, "O 2p": 9, "Cl 3p": 2, "the rest": 3}, "other_spins_edge_below_the_valence_band_top_eV": 0.5, "other_spins_edge_above_the_conduction_band_bottom_eV": 0.7, "top_and_bottom_have_opposite_spins": false}, "structure": {"cell": {"a": 7.842, "b": 11.04, "c": 6.912, "beta": 108.2}, "sites": [["N", "4e", 0, 0.3291, 0.25], ["H", "4e", 0, 0.6693, 0.25], ["H", "8f", 0.0182, 0.2757, 0.3779], ["H", "8f", 0.1089, 0.3843, 0.2675], ["Fe", "4a", 0, 0, 0], ["C", "4e", 0, 0.7686, 0.25], ["O", "8f", 0.0071, 0.1799, 0.59], ["Cl", "8f", 0.2326, 0.0466, 0.3324]], "relaxed_in": "r²SCAN+U+rVV10 (U = 2.5 eV on Fe)", "starting_structure": "a measured one from the Crystallography Open Database"}, "ground_state": {"method": "r²SCAN+U+rVV10", "program": "our DFT code", "energy_above_hull_meV_per_atom": 47, "magnetic_order": "ferromagnetic", "kind_of_order_is_decided_in_this_method": false}, "notes_on_the_results": {"notes": ["What a shell has below the lowest energy that is counted, as in the 2s bands of N, O and F, is left out, so its count can be short. That limit may run through a band here, so the marks and centres of C 2p may depend on it.", "The remaining notes are on the crystal's structure and ground state.", "The magnetic order is undecided, since the lowest states are too close to rank with confidence.", "The electrons with a U may settle in several states, and this is the lowest that a search found in this cell."]}, "run_times": {"this_property": ["Our DFT code, r²SCAN+U+rVV10 single point with density of states (24 atoms, 4×4×4 k-mesh, 9×9×9 k-mesh for the density of states, spin-polarised): 57 s on 16 vCPUs (AMD EPYC)."]}}